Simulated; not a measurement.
{"formula": "W3Si4", "space_group": "I4/mmm", "property": "relaxed structure and formation energy", "method": {"name": "r²SCAN", "program": "our DFT code", "known_error": "On alloys and other crystals with few anions or none in our tests, it missed measured formation enthalpies by 0.05 eV per atom and volumes by 1.5% on average. Its competing phases and elements may have used one too. Put on one zero, their energies agreed within 0.13 meV per atom in nine of ten, but about one magnetic run in fifty ended in another state."}, "notes": ["A learned potential took the relaxation's first steps, and DFT finished it. No distortion of lower symmetry was looked for, except any that an order of spins or orbitals brings, so the crystal may be unstable against one.", "The values with spin–orbit coupling rest on a further run, with no atom moved. All the others leave it out. In our tests on six compounds, our DFT code and VASP differed by 0.01 eV per atom on average in the coupling's effect on the formation energy.", "The hull is built from a list of measured and predicted phases of these elements, in the same method. Most of those were relaxed by a learned potential and then loosely by DFT, which in a few left the potential's cell as it was.", "In our tests the cohesive energies of 22 transition metals missed by 0.4 eV per atom on average, and a compound carries its elements' errors in proportion.", "The states at the Fermi level are averaged over about 0.1 eV.", "A label such as W1 counts that element's sites, in the structure's order.", "The formation energy is relative to bcc W and diamond Si.", "Our list of phases has no other structure of this formula, so none was compared."], "values": {"formation_energy_eV_per_atom": -0.27, "energy_above_hull_meV_per_atom": 0, "cohesive_energy_eV_per_atom": 6.35, "band_gap_eV": 0.0, "states_at_fermi_level_per_eV_per_atom": 0.15, "unenhanced_sommerfeld_coefficient_mJ_per_K2_per_mol_of_atoms": 0.35, "density_g_per_cm3": 11.46, "volume_Å3_per_atom": 13.74, "magnetic_order": "none", "formation_energy_with_spin_orbit_eV_per_atom": -0.25, "band_gap_with_spin_orbit_eV": 0.0, "states_at_fermi_level_with_spin_orbit_per_eV_per_atom": 0.15, "dimensions_of_bonding": 3, "is_polar": false, "nearest_neighbours_Å": {"W–Si": 2.56}, "neighbours": {"W1": "10 Si (8 at 2.60 and 2 at 2.67 Å) and 4 W at 3.18 Å", "W2": "6 Si (4 at 2.56, 1 at 2.59 and 1 at 2.93 Å) and 8 W (4 at 2.82 and 4 at 3.18 Å)", "Si1": "6 W (4 at 2.56, 1 at 2.67 and 1 at 2.93 Å) and 4 Si at 2.63 Å", "Si2": "5 W (1 at 2.59 and 4 at 2.60 Å) and 5 Si (1 at 2.61 and 4 at 2.63 Å)"}, "lowest_mixture_of_other_formulas": [{"formula": "WSi2", "space_group": "I4/mmm", "share_of_atoms": 0.714, "formation_energy_eV_per_atom": -0.312, "structure_is_from": "the Materials Project"}, {"formula": "W2Si", "space_group": "Fddd", "share_of_atoms": 0.286, "formation_energy_eV_per_atom": -0.158, "structure_is_from": "OQMD"}], "energy_above_that_mixture_meV_per_atom": -3}, "structure": {"cell": {"a": 3.183, "c": 18.991}, "sites": [["W", "2a", 0, 0, 0], ["W", "4e", 0, 0, 0.2949], ["Si", "4e", 0, 0, 0.1405], ["Si", "4e", 0, 0, 0.4312]], "relaxed_in": "r²SCAN", "before_relaxation": {"source": "a calculated one from the Alexandria database", "space_group": "I4/mmm", "cell": {"a": 3.198, "c": 19.166}, "sites": [["W", "2a", 0, 0, 0], ["W", "4e", 0, 0, 0.2952], ["Si", "4e", 0, 0, 0.1403], ["Si", "4e", 0, 0, 0.4312]]}}, "notes_on_the_results": {"notes": ["The relaxed crystal is itself among the listed phases, one from Alexandria.", "No lower state came from starting with parallel spins.", "Its electrons could fill whole bands, but these overlap the next by at least 0.78 eV."]}, "run_times": {"relaxation_and_ground_state": ["The learned potential PET-MAD, first guess at the structure, which DFT may not use (7 atoms): 13 s on 4 vCPUs (AMD EPYC).", "Our DFT code, r²SCAN single point, 5 runs (7 atoms): from 5 s (100 k-points, spin-polarised) to 11 s (324 k-points, spin-polarised, light settings) on 4 vCPUs, summing to 38 s.", "Our DFT code, r²SCAN relaxation (7 atoms, 400 k-points, 6 steps): 8 s on 4 vCPUs (AMD EPYC).", "Our DFT code, r²SCAN relaxation (7 atoms, 1,024 k-points, 5 steps): 9 s on 16 vCPUs (AMD EPYC).", "Our DFT code, r²SCAN single point with band energies, 3 runs (7 atoms, 576 k-points): from 5 s (bands at 26 k-points) to 18 s (bands at 218 k-points) on 4 vCPUs, summing to 29 s.", "Our DFT code, r²SCAN single point with band energies (7 atoms, 576 k-points, bands at 706 k-points): 9 s on 16 vCPUs (AMD EPYC).", "Our DFT code, r²SCAN single point with density of states (7 atoms, 243 k-points, 1,944-point k-mesh for the density of states): 7 s on 4 vCPUs (AMD EPYC).", "Our DFT code, r²SCAN+SOC single point with density of states (7 atoms, 243 k-points, 1,944-point k-mesh for the density of states): 11 s on 16 vCPUs (AMD EPYC).", "Together these used 14 vCPU-minutes."]}}